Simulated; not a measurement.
{"formula": "SrCaZnP2", "space_group": "Cmc2_1", "property": "dielectric response", "method": {"name": "r²SCAN perturbation theory, at 0 K", "program": "dft", "known_error": "In our tests against measurements, in r²SCAN, electronic permittivities of main-group and closed-shell compounds were typically 4% too high (65 crystals), and static ones under 20 were 4% off (85, mostly measured at room temperature)."}, "notes": ["In our tests on crystals that have gaps under 1.5 eV and no Pb or Bi, the electronic permittivity was up to 40% off.", "The indices and the reflectance, at normal incidence, hold well below the gap and above the vibrations, and the polarisability is by Clausius and Mossotti's relation. A single permittivity is a mean over directions, and the single index and the reflectance follow from the mean electronic permittivity. The principal indices are listed lowest first, and the birefringence is their spread.", "Tensors have x along a and y in the plane of a and b, and a Born tensor is that of the atom at its site's listed position, with a row for each direction of the field. An element's sites are numbered in the structure's order.", "The listed frequencies are harmonic, at Γ and transverse, with each degenerate set given once. Stability away from Γ wasn't calculated.", "The static permittivity is for a cell that keeps its shape, so it leaves out any part from a piezoelectric strain.", "The remaining notes are on the crystal's structure and ground state.", "The gap in r²SCAN is typically 20 to 30% too narrow, by our tests."], "caution": "Some of these results are doubtful; see the notes after them.", "structure": {"cell": {"a": 4.147, "b": 16.181, "c": 6.949}, "sites": [["Sr", "4a", 0, 0.203, 0], ["Ca", "4a", 0, 0.028, 0.3146], ["Zn", "4a", 0, 0.4083, 0.1597], ["P", "4a", 0, 0.1625, 0.5717], ["P", "4a", 0, 0.4419, 0.5216]], "relaxed_in": "r²SCAN", "starting_structure": "a calculated one from the Open Quantum Materials Database"}, "values": {"static_permittivity": 15.6, "electronic_permittivity": 8.28, "ionic_permittivity": 7.32, "refractive_index": 2.88, "principal_refractive_indices": [2.834, 2.888, 2.91], "birefringence": 0.076, "reflectance_below_the_gap": 0.234, "electronic_polarisability_Å3_per_formula_unit": 19.7, "static_permittivity_tensor": [[14.4, 0, 0], [0, 16.0, 0], [0, 0, 16.4]], "electronic_permittivity_tensor": [[8.47, 0, 0], [0, 8.03, 0], [0, 0, 8.34]], "born_charges_e": [{"site": "Sr", "mean": 2.49, "tensor": [[2.19, 0, 0], [0, 3.28, 0.46], [0, 0.49, 2.0]]}, {"site": "Ca", "mean": 2.01, "tensor": [[2.3, 0, 0], [0, 1.4, 0.18], [0, 0.16, 2.33]]}, {"site": "Zn", "mean": 1.62, "tensor": [[1.89, 0, 0], [0, 1.34, 0.14], [0, -0.19, 1.64]]}, {"site": "P1", "mean": -3.04, "tensor": [[-3.26, 0, 0], [0, -3.15, 0.14], [0, -0.05, -2.7]]}, {"site": "P2", "mean": -3.09, "tensor": [[-3.12, 0, 0], [0, -2.88, -0.4], [0, -0.19, -3.27]]}], "infrared_active_frequencies_cm-1": [87, 96, 98, 105, 117, 124, 143, 151, 161, 170, 175, 212, 221, 240, 249, 251, 258, 265, 272, 277, 290, 299], "permittivity_that_each_adds": [0.06, 0.1, 0.14, 0.1, 0.01, 0.41, 0.1, 0.6, 0.0, 0.0, 0.48, 0.76, 1.53, 0.05, 0.1, 0.39, 1.85, 0.57, 0.02, 0.01, 0.02, 0.03], "other_optical_frequencies_cm-1": [91, 123, 185, 233, 269], "highest_polar_longitudinal_frequency_cm-1": 334}, "ground_state": {"method": "r²SCAN", "program": "dft", "energy_above_hull_meV_per_atom": 0, "magnetic_order": "none"}, "notes_on_the_results": {"notes": ["The k-mesh may be coarse for the vibrations. It wasn't refined further, since a small error in their forces would change the static permittivity by under 4%.", "The least direct gap is only 1.47 eV in r²SCAN, whose gaps are usually too narrow, so the electronic permittivity and the figures that grow with it may be too large. In our tests r²SCAN's ε∞ was 7% above measurement in GaAs, but 29% in Cu₂O, whose band edge has d states.", "Of the 7.32 that the ions add to the mean permittivity, 1.85 comes from the vibration at 258 cm⁻¹ (kinetic energy 69% P and 22% Ca), 1.53 from that at 221 cm⁻¹ (72% P and 19% Ca) and 0.76 from that at 212 cm⁻¹ (66% P and 26% Zn). The lowest vibration that adds 0.1 or more is at 96 cm⁻¹ (67% Zn and 20% Sr), and adds 0.10. The polar vibrations' mean frequency, weighted by what each adds and taken over inverse squares, is 189 cm⁻¹.", "The lowest optical vibration's kinetic energy is 60% Sr and 34% Zn, and the highest one's 80% P and 14% Ca."]}, "run_times": {"this_property": ["r²SCAN DFPT Γ-point phonons, permittivity and Born charges with their ground state (10 atoms, 135 k-points, 288-point k-mesh for the density and further k-points of its own for the field's response): 73 s on 16 vCPUs (AMD EPYC)."]}}